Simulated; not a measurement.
{"formula": "ZnGa2O4", "space_group": "Fd-3m", "property": "effective masses", "method": {"name": "r²SCAN without spin–orbit coupling or phonons, as the bare bands' conductivity masses, averaged over each edge's carriers at 300 K", "program": "The DFT code and BoltzTraP2 26.3.1", "known_error": "In our tests against HSE06 with spin–orbit coupling, r²SCAN's mean masses were 8% off for the electrons of 12 semiconductors and 13% off for the holes of nine, which were mostly too light."}, "notes": ["The distance to the next band is the least at one k-point, among the states within 0.1 eV of the edge.", "Coordinates of k are in the reciprocal axes of the conventional cell.", "The remaining notes are on the crystal's structure and ground state.", "The gap in r²SCAN is typically 20 to 30% too narrow, by our tests."], "caution": "The crystal's structure or ground state is in some doubt; see the notes after the results.", "values": {"electron_mass_mₑ": 0.27, "electron_density_of_states_mass_mₑ": 0.27, "effective_density_of_conduction_states_at_300_K_per_cm3": 3.5e+18, "conduction_bottom_at": "Γ", "distance_to_the_next_conduction_band_eV": 3.52, "hole_mass_mₑ": 2.1, "hole_density_of_states_mass_mₑ": 13, "effective_density_of_valence_states_at_300_K_per_cm3": 1.2e+21, "valence_top_at": "near k = (0.56, 0.56, 0)", "distance_to_the_next_valence_band_eV": 0.0}, "structure": {"origin_choice": 2, "cell": {"a": 8.328}, "sites": [["Zn", "8a", 0.125, 0.125, 0.125], ["Ga", "16d", 0.5, 0.5, 0.5], ["O", "32e", 0.2616, 0.2616, 0.2616]], "relaxed_in": "r²SCAN", "starting_structure": "a calculated one from the Materials Project"}, "ground_state": {"method": "r²SCAN", "program": "dft", "energy_above_hull_meV_per_atom": 0, "magnetic_order": "none"}, "notes_on_the_results": {"notes": ["The remaining notes are on the crystal's structure and ground state.", "Learned potentials relaxed some other structures of this formula and put them higher, and DFT didn't calculate them, so one may still be lower."]}, "run_times": {"this_property": ["r²SCAN single point with band energies, 3 runs (14 atoms, 4×4×4 k-mesh): from 2 s (bands at 1 k-point) to 5 s (bands at 46 k-points) on 4 vCPUs (AMD EPYC), summing to 10 s.", "r²SCAN single point with band energies, 4 runs (14 atoms, 4×4×4 k-mesh): from 8 s to 16 s (both of those: bands at 320 k-points) on 16 vCPUs, summing to 48 s.", "BoltzTraP2, band interpolation and Boltzmann transport (14 atoms, 12 bands, 402 irreducible k-points): 19 s on 4 vCPUs (AMD EPYC).", "Together these used 15 vCPU-minutes."]}}